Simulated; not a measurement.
{"formula": "Sr3IrGa", "space_group": "Pmmn", "property": "Bader charges", "method": {"name": "r²SCAN, with Bader's analysis of the density", "program": "our DFT code", "known_error": "In our tests on over 100 crystals, our DFT code's and VASP's mean charges of an element differed by 0.01 e in the median, and by about 0.3 e at most, in perchlorates, where our DFT code's match a calculation with all the electrons."}, "notes": ["Sites are numbered by element in the order of the structure's list, and are given only where an element's atoms differ by 0.05 e or more.", "A Bader charge is not an oxidation state: in a salt it's usually smaller, and in an alloy it also counts how the atoms share the space.", "Our own script averages the atoms' charges, and gives any maximum of the density on a bond between two like atoms of a non-metal or metalloid to those atoms.", "Electrons between the atoms, as in an electride, count as an atom's unless the density has a maximum there.", "The values leave out spin–orbit coupling."], "structure": {"origin_choice": 2, "cell": {"a": 4.618, "b": 9.895, "c": 6.926}, "sites": [["Sr", "2a", 0.25, 0.25, 0.2351], ["Sr", "4e", 0.25, 0.0557, 0.7754], ["Ir", "2b", 0.25, 0.75, 0.0703], ["Ga", "2b", 0.25, 0.75, 0.4191]], "relaxed_in": "r²SCAN", "starting_structure": "a calculated one from the Alexandria database"}, "values": {"mean_charges_e": {"Sr": 1.2, "Ir": -2.36, "Ga": -1.25}, "charges_of_unlike_sites_e": {"Sr1": 1.14, "Sr2": 1.23}, "mean_basin_volumes_Å3": {"Sr": 23.6, "Ir": 44.7, "Ga": 42.7}}, "ground_state": {"method": "r²SCAN", "program": "our DFT code", "energy_above_hull_meV_per_atom": 110, "magnetic_order": "none"}, "run_times": {"this_property": ["Our DFT code, r²SCAN single point with Bader charges (10 atoms, 288 k-points): 57 s on 4 vCPUs (Intel Xeon)."]}}